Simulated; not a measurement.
{"formula": "Lu2Ti4O11", "space_group": "C2/c", "property": "spin–orbit splittings at the band edges", "method": {"name": "r²SCAN with spin–orbit coupling", "program": "dft", "known_error": "In our tests on 11 semiconductors with no atom heavier than tellurium, r²SCAN's split-off energies were typically 5% under the measured ones (in Carrier and Wei, arXiv:cond-mat/0403409), while its gaps are usually too narrow, and its spin splittings have had only one test against measurement (Sakano et al., arXiv:1205.3005)."}, "notes": ["The bands, and so the gap, were made self-consistent with spin–orbit coupling, with no atom moved.", "The crystal has an inversion, which with time reversal keeps every level twofold, so no band's spins are split.", "r²SCAN puts lutetium's filled 4f level too high, so it may form the valence top here or mix into it, where a real crystal's doesn't.", "Coordinates of k are in the reciprocal axes of the conventional cell.", "The remaining notes are on the crystal's structure and ground state.", "In a wide-gap oxide of Ti, V, Nb, Ta, Mo or W, the gap in r²SCAN is typically 0 to 15% below the measured edge of absorption, by our tests."], "structure": {"cell": {"a": 13.235, "b": 4.991, "c": 12.79, "beta": 111.08}, "sites": [["Lu", "8f", 0.1883, -0.0021, 0.1156], ["Ti", "8f", 0.0319, 0.4815, 0.4031], ["Ti", "8f", 0.1118, 0.0161, 0.8236], ["O", "4e", 0, 0.6819, 0.25], ["O", "8f", 0.0427, 0.1607, 0.1681], ["O", "8f", 0.0763, 0.3504, 0.5551], ["O", "8f", 0.1275, 0.2024, 0.9545], ["O", "8f", 0.1641, 0.3103, 0.39], ["O", "8f", 0.2202, 0.1539, 0.7885]], "relaxed_in": "r²SCAN", "starting_structure": "a guess, made by putting other elements into another crystal's structure, and relaxing or resizing it with learned potentials"}, "values": {"r²SCAN_gap_without_the_coupling_eV": 3.54, "r²SCAN_gap_with_the_coupling_eV": 3.5, "valence_top_at": "near k = (0.54, 0.29, −0.62)", "conduction_bottom_at": "zone-boundary point k = (1, 0, 0)", "valence_spin_splitting_meV": 0, "valence_spin_splitting_coefficient_α_eV_Å": 0, "conduction_spin_splitting_meV": 0, "conduction_spin_splitting_coefficient_α_eV_Å": 0}, "ground_state": {"method": "r²SCAN", "program": "dft", "energy_above_hull_meV_per_atom": 5, "magnetic_order": "none"}, "notes_on_the_results": {"notes": ["Without the coupling, neither edge is a threefold level that lies clear of the other bands, so no split-off energy is given."]}, "run_times": {"this_property": ["r²SCAN+SOC single point with band energies (34 atoms, 30 k-points, with a search for the band edges over many further k-points): 67 s on 16 vCPUs (AMD EPYC)."]}}